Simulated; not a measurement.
{"formula": "TeI4", "space_group": "I4_1/amd", "property": "relaxed structure and ground state", "method": {"name": "BLYP", "program": "dft", "in_general": "The crystal is relaxed with density functional theory in a plane-wave PAW code, using BLYP, a GGA functional, with spin. DFT starts from a learned potential's guess (PET-MAD or PET-OMat) where that lies near the starting structure, and from the starting structure too where the guess goes far. A few collinear magnetic orders are tried wherever a moment survives, and the relaxation keeps the starting symmetry unless such an order lowers it. All this is at 0 K, for perfectly ordered crystals, without zero-point energy, spin–orbit coupling, a Hubbard U or long-range dispersion forces.", "caveats": ["Spin–orbit coupling, which is left out, may narrow this gap. In our tests on 207 iodides, pooled over methods from PBE and r²SCAN to hybrids and G₀W₀, it took 0.2 eV off the gap in the median, and up to 0.5."]}, "caution": "Some of these results are doubtful; see the notes after them.", "values": {"volume_Å3_per_atom": 200.37, "density_g_per_cm3": 1.05, "formation_energy_eV_per_atom": -0.121, "band_gap_eV": 1.95, "least_direct_gap_eV": 1.95, "magnetic_order": "none"}, "structure": {"origin_choice": 2, "cell": {"a": 28.427, "c": 19.836}, "sites": [["Te", "16h", 0, 0.1599, 0.2837], ["I", "16h", 0, 0.1718, 0.4542], ["I", "16h", 0, 0.1679, 0.1409], ["I", "32i", 0.0744, 0.0934, 0.2918]], "relaxed_in": "BLYP", "starting_structure": "a calculated one from the Materials Project", "before_relaxation": {"space_group": "I4_1/amd", "origin_choice": 2, "cell": {"a": 17.337, "c": 12.095}, "sites": [["Te", "16h", 0, 0.1116, 0.23], ["I", "16h", 0, 0.124, 0.5014], ["I", "16h", 0, 0.1259, 0.0015], ["I", "32i", 0.1201, 0.0045, 0.2399]]}}, "notes_on_the_results": {"notes": ["Relaxed TeI₄: space group I4_1/amd, 40 atoms in the primitive cell, 200.37 Å³ per atom, 1.05 g/cm³", "Neighbours: Te has 6 I (3 at 2.84 and 3 at 3.40 Å). I1 has 3 Te at 3.40 Å. I2 has 1 Te at 2.84 Å. I3 has 1 Te at 2.84 Å.", "The strongest bonds, judged by their lengths, form separate Te₄I₁₆ groups.", "DFT ends in this structure from a learned potential's guess, which lay near the starting structure.", "Formation energy: −0.121 eV per atom, from trigonal Te (space group P3_121) and solid I₂ (space group Cmce).", "Magnetism: no moments survive from a start with parallel spins.", "Band gap (BLYP): 1.95 eV, direct, at the zone-boundary point k = (0.5, 0, 0.5). The valence bands are as high at Γ, to within 0.01 eV. Spin–orbit coupling, which is left out, may narrow this gap. In our tests on 207 iodides, pooled over methods from PBE and r²SCAN to hybrids and G₀W₀, it took 0.2 eV off the gap in the median, and up to 0.5. Here k is in the reciprocal axes of the conventional cell."], "on_the_method": {"caveats": ["Its layers, chains or molecules are all but unbound in this functional, so its volume probably depends on where the relaxation stopped."]}}, "run_times": {"this_calculation": ["The learned potential PET-MAD, first guess at the structure, which DFT may not use (40 atoms): 12 s on 4 vCPUs (AMD EPYC).", "BLYP single point (40 atoms, 2×2×2 k-mesh, spin-polarised): 63 s on 4 vCPUs (AMD EPYC).", "BLYP relaxation, 3 runs (40 atoms): from 43 s (3 k-points, 2 steps) to 8.2 min (2×2×2 k-mesh, 23 steps) on 16 vCPUs, summing to 9.6 min.", "BLYP single point with band energies, 2 runs (40 atoms, 3 k-points): 97 s (bands at 21 k-points) and 2.3 min (bands at 26 k-points) on 16 vCPUs (AMD EPYC).", "Together these used 3.7 vCPU-hours."]}}